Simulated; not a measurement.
{"formula": "Y5Os4Si14", "space_group": "P2_1/c", "property": "Mössbauer parameters", "of": {"nucleus": "189Os"}, "method": {"name": "r²SCAN", "program": "dft", "known_error": "These runs use's own PAW data, which differ from the ground state's."}, "notes": ["The parameters are for atoms at rest. Velocities are for the γ ray of 36.2 keV. The coupling is eQVzz, for the ground level's tabulated quadrupole moment Q of +860 mb (Stone, IAEA, INDC(NDS)-0833, 2021). A site's number counts its element's sites in the structure's order.", "The isomer shift is against a source of ¹⁸⁹Ir, from the density at the nucleus by a straight line that is fitted to the measured shifts of 5 sites. So few sites, none of them in an alloy, make the known error itself unsure, and three of them are complex ions, which we calculated in salts of our own choice. We haven't compared this nucleus's calculated couplings with measured ones.", "Spin–orbit coupling is left out, which can move the gradients at and beside Os. In our tests it moved some heavy elements' by next to nothing, and Bi's in Bi₂Se₃ by over half.", "Where the asymmetry is near 1, the signs and Vzz's axis say little."], "values": {"sites": {"Os1": {"isomer_shift_mm_per_s": -0.14, "quadrupole_coupling_mm_per_s": 12.95, "Vzz_1e21_V_per_m2": 18.2, "asymmetry": 0.99}, "Os2": {"isomer_shift_mm_per_s": -0.11, "quadrupole_coupling_mm_per_s": -4.91, "Vzz_1e21_V_per_m2": -6.9, "asymmetry": 0.83, "Vzz_axis": "towards a neighbouring Si"}}, "mean_isomer_shift_mm_per_s": -0.13}, "structure": {"cell": {"a": 12.82, "b": 8.031, "c": 7.931, "beta": 98.49}, "sites": [["Y", "2a", 0, 0, 0], ["Y", "4e", 0.3624, 0.2452, 0.3421], ["Y", "4e", 0.3637, 0.7487, 0.3369], ["Os", "4e", 0.0005, 0.6267, 0.8707], ["Os", "4e", 0.2528, 0.5, 0.5599], ["Si", "4e", 0.0003, 0.6665, 0.1651], ["Si", "4e", 0.1777, 0.0067, 0.7618], ["Si", "4e", 0.1775, 0.2209, 0.5495], ["Si", "4e", 0.1777, 0.5063, 0.8225], ["Si", "4e", 0.178, 0.7205, 0.0366], ["Si", "4e", 0.4398, 0.5004, 0.6061], ["Si", "4e", 0.4491, 0.0002, 0.6145]], "relaxed_in": "r²SCAN", "starting_structure": "a calculated one from the Materials Project"}, "ground_state": {"method": "r²SCAN", "program": "dft", "energy_above_hull_meV_per_atom": 0, "magnetic_order": "none"}, "notes_on_the_results": {"notes": ["At Os1 the asymmetry is so near 1 that the quadrupole coupling and Vzz have no sign.", "By Löwdin's projections in the DFT code, Os1's d orbitals hold 7.28 electrons, and dxy + dx²−y² − (dxz + dyz)/2 − dz² is +0.06, with z along the axis of Vzz; Os2's d orbitals hold 7.27 electrons, and dxy + dx²−y² − (dxz + dyz)/2 − dz² is −0.09, with z along the axis of Vzz. These counts move charge from anions to cations, so they compare only between sites with like neighbours, and to about 0.03 electron. A positive imbalance makes Vzz more positive, but uneven p orbitals, which aren't counted, often outweigh it."]}, "run_times": {"this_property": ["r²SCAN single point with electric field gradients (46 atoms, 120 k-points): 1.8 min on 16 vCPUs (Intel Xeon).", "r²SCAN single point with electric field gradients on a coarser k-mesh as a check (46 atoms, 72 k-points): 54 s on 4 vCPUs (AMD EPYC).", "r²SCAN single point (46 atoms, 108 k-points): 52 s on 16 vCPUs (AMD EPYC).", "Together these used 46 vCPU-minutes."]}}